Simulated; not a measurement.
{"formula": "CdBeTe2", "space_group": "I-42d", "property": "point defect", "of": {"defect": "F on Te's site"}, "method": {"name": "HSE06 supercell at one k-point, with the atoms held where r²SCAN+rVV10 left them after a search in PBEsol, and corrected for its size", "program": "VASP 6.6.1, with our DFT code for the band gap and the permittivities, and pydefect 0.10.1 for the correction"}, "notes": ["Charges from +1 to −3 were calculated, in a supercell of 48 atoms whose images lie 11.4 Å apart. There, at one mean-value k-point, away from Γ, VASP relaxed 19 defect structures with PBEsol, and then, with r²SCAN+rVV10, the best at each charge that the defect held. A relaxation stops, often at its first step in the second functional, once it is predicted to gain under 4 meV more in the first or 8 meV in the second, and that gain is counted. One that runs out of steps may have up to 50 meV left. The size correction (after Kumagai and Oba) uses a static permittivity of 9.6 to 10.0 by axis.", "Only the nearest neighbours are listed, so longer bonds may be left out.", "The remaining notes are on the crystal's structure and ground state.", "The gap in r²SCAN+rVV10 is typically 20 to 30% too narrow, by our tests.", "With spin–orbit coupling a gap in r²SCAN+rVV10 is usually too narrow, so it needn't be nearer the real one than the gap without."], "caution": "Some of these results are doubtful; see the notes after them.", "structure": {"cell": {"a": 6.141, "c": 11.774}, "sites": [["Cd", "4a", 0, 0, 0], ["Be", "4b", 0, 0, 0.5], ["Te", "8d", 0.3002, 0.25, 0.125]], "relaxed_in": "r²SCAN+rVV10", "starting_structure": "a calculated one from the Alexandria database"}, "values": {"host_band_gap_eV": 2.73, "stable_charges": [1, -1, -3], "transition_levels": [{"charges": "+1/-1", "above_valence_band_eV": 1.29, "below_conduction_band_eV": 1.45}, {"charges": "-1/-3", "above_valence_band_eV": 2.62, "below_conduction_band_eV": 0.12}]}, "ground_state": {"method": "r²SCAN+rVV10", "program": "our DFT code", "energy_above_hull_meV_per_atom": 18, "magnetic_order": "none"}, "notes_on_the_results": {"notes": ["VASP then ran HSE06 on five of the defect's structures and on the perfect cell, with the atoms held. Those are the states that were stable in r²SCAN or might become so, and the hybrid hasn't tested any other charge. The valence-band top is the perfect cell's highest level, moved by r²SCAN's step from its k-point to the true top, and the gap of 2.7 eV is HSE06's by our DFT code. These values leave out spin–orbit coupling, which narrows the ground state's gap by 0.26 eV.", "As the Fermi level rises through the gap, the defect's charge goes from +1 to −1, then −3. (+1/−1) lies 1.29 eV above the valence-band top and 1.45 eV below the conduction-band bottom. It takes more than one electron at once (negative U), and there the charge 0 lies 0.30 eV higher. (−1/−3) lies 2.62 eV above the valence-band top and 0.12 eV below the conduction-band bottom. It takes more than one electron at once (negative U), and there the charge −2 lies 0.29 eV higher.", "Counting from the valence-band top, the study from r²SCAN+rVV10's energies, in the same gap, has (+1/−1) at 1.09 eV; (−1/−3) at 2.53 eV.", "At a charge of +1, it has 2 Be at 1.62 Å, where Te had 2 Be at 2.46 Å and 2 Cd at 2.81 Å (of which 2 Cd are now 4.05 to 4.09 Å away), and lies 0.9 Å off the site. At a charge of −1, it has 2 Be at 1.61 Å, where Te had 2 Be at 2.46 Å and 2 Cd at 2.81 Å (of which 2 Cd are now 3.24 to 3.27 Å away), and lies 1.2 Å off the site, and 2 Cd atoms have moved 0.7 to 0.8 Å towards the defect's site. At a charge of −3, it has 2 Be at 1.55 to 1.58 Å, where Te had 2 Be at 2.46 Å and 2 Cd at 2.81 Å (of which 2 Cd are now 3.23 Å away), and lies 1.4 Å off the site, and 2 Be atoms have moved 1.2 to 1.4 Å towards the defect's site.", "That near the conduction-band bottom, and at so high a charge, (−1/−3) may not lie in the gap at all, given the error of the correction for the cell's size.", "HSE06 often makes so wide a gap too narrow, by a few tenths of an eV or, in the widest, by over 2 eV, so levels may lie further from one edge or both than is given, and one just inside the true gap may be missed."], "on_the_method": {"known_error": "Twenty donors' levels were 0.13 eV from measured ones on average, but the eight deeper than 0.1 eV were 0.3 off and the worst 1.2."}}, "run_times": {"this_property": ["Our DFT code, r²SCAN single point, 2 runs (8 atoms): 7 s (75 k-points) and 13 s (200 k-points) on 4 vCPUs (AMD EPYC).", "Our DFT code, r²SCAN single point with band energies, 3 runs (8 atoms, 75 k-points): from 10 s (bands at 9 k-points) to 19 s (bands at 49 k-points) on 4 vCPUs (AMD EPYC), summing to 39 s.", "Our DFT code, HSE06 single point with band energies (8 atoms, 75 k-points, bands at 3 k-points): 84 s on 16 vCPUs (AMD EPYC).", "Our DFT code, r²SCAN single point with band energies (8 atoms, 5×5×5 k-mesh, bands at 4 k-points): 8 s on 4 vCPUs (AMD EPYC).", "Our DFT code, r²SCAN DFPT Γ-point phonons, permittivity and Born charges with their ground state (8 atoms, 75 k-points, further k-points of its own for the field's response): 38 s on 16 vCPUs (AMD EPYC).", "pydefect, finite-size charge corrections, 27 runs: 2 to 3 s each on 4 vCPUs (Intel Xeon), summing to 59 s.", "Its runs, timed or not, include those on the perfect crystal, and the semilocal search for the defect's structures."]}}